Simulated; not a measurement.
{"formula": "Rb2RhF5", "space_group": "P4/mmm", "property": "orbital make-up of the electronic states", "method": {"name": "r²SCAN, with Löwdin's projections of the states", "program": "our DFT code", "known_error": "In our tests on 61 crystals, our DFT code and VASP agreed within 0.05 eV on a centre and 1 point on a share nine times in ten, but another choice of orbitals often changes a share by 10 to 60% of itself, and typically moves a centre by 0.1 eV, or by 0.3 for an early metal's d and 0.7 for a metal's p."}, "notes": ["Our DFT code projects the states on free atoms' orbitals, made orthogonal by Löwdin's method, and our own script averages over energy, so counts and shares are approximate.", "A shell's centre is the mean energy of the middle 80% of its filled states, over all its element's atoms, and its marks are the means around their 10% and 90% points. Its count includes its share of the bonds, so a formally empty shell has one too.", "What a shell has below the lowest energy that is counted, as in the 2s bands of N, O and F, is left out, so its count can be short.", "Energies are from the valence-band top, and states are counted down to −12 eV, or −17 for Rb 4p. A shell may have gaps between its marks, so its centre is a mean and needn't be a level. Weight in a distant band can pull a mark far out, and the centre too.", "The shares of the highest filled and the lowest empty state are means over any states that are degenerate with them. Those within 0.3 eV can differ, since a flatter band nearby can outweigh that state.", "The rest of the states lies in shells that aren't named, such as most elements' outer s, or in no orbital, as between the atoms. Most metals' empty p shells aren't projected on, so their neighbours' counts and shares take in part of that weight.", "These states are calculated without spin–orbit coupling, which would split Rb 4p."], "caution": "The crystal's structure or ground state is in some doubt; see the notes after the results.", "values": {"filled_shells": {"Rb 4p": {"electrons_per_atom": 6.0, "centre_eV": -9.37, "lower_mark_eV": -9.5, "upper_mark_eV": -9.1}, "Rh 4d": {"electrons_per_atom": 7.1, "centre_eV": -2.06, "lower_mark_eV": -6.0, "upper_mark_eV": -0.1}, "F 2p": {"electrons_per_atom": 5.7, "centre_eV": -4.0, "lower_mark_eV": -6.0, "upper_mark_eV": -2.4}}, "shares_within_0.3_eV_of_the_valence_band_top_percent": {"Rh 4d": 70, "F 2p": 28, "the rest": 2}, "shares_within_0.3_eV_of_the_conduction_band_bottom_percent": {"Rh 4d": 77, "F 2p": 13, "the rest": 10}, "shares_of_the_highest_filled_state_percent": {"Rh 4d": 68, "F 2p": 31, "the rest": 1}, "shares_of_the_lowest_empty_state_percent": {"Rh 4d": 79, "F 2p": 10, "the rest": 11}}, "structure": {"cell": {"a": 6.195, "c": 3.982}, "sites": [["Rb", "2e", 0, 0.5, 0.5], ["Rh", "1a", 0, 0, 0], ["F", "1b", 0, 0, 0.5], ["F", "4j", 0.2254, 0.2254, 0]], "relaxed_in": "r²SCAN", "starting_structure": "a calculated one from the Alexandria database"}, "ground_state": {"method": "r²SCAN", "program": "our DFT code", "energy_above_hull_meV_per_atom": 27, "magnetic_order": "none"}, "notes_on_the_results": {"notes": ["The highest energy at which Rb 4p holds most of the states is −9.06 eV, and the next band begins 0.80 eV above that.", "The remaining notes are on the crystal's structure and ground state.", "The crystal lies 27 meV per atom above another structure of this formula, one built by analogy with a form of Rb₂FeF₅, in space group P2_12_12_1.", "In our tests on compounds of Rh, Ir, Pd, Pt or Au with oxygen or a halogen, so narrow a gap in r²SCAN was typically 45 to 65% narrower than HSE06's, which may itself be too wide."]}, "run_times": {"this_property": ["Our DFT code, r²SCAN single point with density of states (8 atoms, 200 k-points, 1,134-point k-mesh for the density of states): 9 s on 16 vCPUs (Intel Xeon)."]}}